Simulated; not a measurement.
{"formula": "Rh5Zn4Sn", "space_group": "P4/mmm", "property": "Bader charges", "method": {"name": "r²SCAN, with Bader's analysis of the density", "program": "our DFT code", "known_error": "In our tests on over 100 crystals, our DFT code's and VASP's mean charges of an element differed by 0.01 e in the median, and by about 0.3 e at most, in perchlorates, where our DFT code's match a calculation with all the electrons."}, "notes": ["Sites are numbered by element in the order of the structure's list, and are given only where an element's atoms differ by 0.05 e or more.", "A Bader charge is not an oxidation state: in a salt it's usually smaller, and in an alloy it also counts how the atoms share the space.", "Our own script averages the atoms' charges, and gives any maximum of the density on a bond between two like atoms of a non-metal or metalloid to those atoms.", "Electrons between the atoms, as in an electride, count as an atom's unless the density has a maximum there.", "The values leave out spin–orbit coupling."], "values": {"mean_charges_e": {"Rh": -0.54, "Zn": 0.46, "Sn": 0.84}, "charges_of_unlike_sites_e": {"Rh1": -0.46, "Rh2": -0.49, "Rh3": -0.62}, "mean_basin_volumes_Å3": {"Rh": 16.5, "Zn": 10.7, "Sn": 14.0}}, "structure": {"cell": {"a": 3.059, "c": 14.926}, "sites": [["Rh", "1a", 0, 0, 0], ["Rh", "2g", 0, 0, 0.1945], ["Rh", "2g", 0, 0, 0.3937], ["Zn", "2h", 0.5, 0.5, 0.0966], ["Zn", "2h", 0.5, 0.5, 0.2877], ["Sn", "1d", 0.5, 0.5, 0.5]], "relaxed_in": "r²SCAN", "starting_structure": "a calculated one from the Alexandria database"}, "ground_state": {"method": "r²SCAN", "program": "our DFT code", "energy_above_hull_meV_per_atom": 57, "magnetic_order": "none"}, "run_times": {"this_property": ["Our DFT code, r²SCAN single point with Bader charges (10 atoms, 676 k-points): 30 s on 4 vCPUs (AMD EPYC)."]}}